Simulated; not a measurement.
{"formula": "TlSr2CaCu2O7", "space_group": "P4/mmm", "property": "plasma frequency and Fermi velocity", "method": {"name": "r²SCAN", "program": "The DFT code and BoltzTraP2 26.3.1", "known_error": "In our tests on 28 metals, its plasma frequencies missed the measured ones by 13% in the median and were mostly too high, most of all in the magnets Fe and FeSn, at 1.7 and 2.6 times the measured."}, "notes": ["BoltzTraP2 interpolated the bands from 300 irreducible k-points. The sums over the Fermi surface are at 300 K, without spin–orbit coupling. The plasma frequency is Drude's, unscreened. All electrons are taken to have one mean free path λ, which isn't calculated. Correlations that make electrons heavier are left out.", "The remaining notes are on the crystal's structure and ground state.", "r²SCAN binds monovalent Cu in oxides too weakly against divalent Cu and the metal, by about 0.1 eV for each Cu atom in our test against measurement. So it makes Cu₂O unstable against CuO and Cu, though the real one is stable."], "caution": "The crystal's structure or ground state is in some doubt; see the notes after the results.", "values": {"plasma_frequency_eV": 2.51, "rms_fermi_velocity_1e5_m_per_s": 4.5, "resistivity_times_mean_free_path_1e-16_ohm_m2": 38.0, "lowest_plasma_frequency_eV": 0.53, "highest_plasma_frequency_eV": 3.05, "resistivity_times_mean_free_path_along_best_axis_1e-16_ohm_m2": 26.3, "resistivity_times_mean_free_path_along_worst_axis_1e-16_ohm_m2": 351}, "structure": {"cell": {"a": 3.734, "c": 12.139}, "sites": [["Tl", "1a", 0, 0, 0], ["Sr", "2h", 0.5, 0.5, 0.2091], ["Ca", "1d", 0.5, 0.5, 0.5], ["Cu", "2g", 0, 0, 0.3603], ["O", "1c", 0.5, 0.5, 0], ["O", "2g", 0, 0, 0.1715], ["O", "4i", 0, 0.5, 0.3716]], "relaxed_in": "r²SCAN", "starting_structure": "a calculated one from the Materials Project"}, "ground_state": {"method": "r²SCAN", "program": "dft", "energy_above_hull_meV_per_atom": 8, "magnetic_order": "none"}, "notes_on_the_results": {"notes": ["The plasma frequency is 3.05 eV in the ab plane and 0.53 along c, with a root mean square of 2.51. On their own k-mesh, these sums have 0.15 states per eV and atom at the Fermi level.", "The resistivity times λ is 26.3 × 10⁻¹⁶ Ω m² in the ab plane and 351 along c, with a harmonic mean of 38.0.", "The remaining notes are on the crystal's structure and ground state.", "By the formula's charges, there are holes on its Cu or its anions, which r²SCAN may spread too far. So the real crystal may have moments or a gap, as most other salts with such holes do in our calculations."]}, "run_times": {"this_property": ["r²SCAN single point with band energies (13 atoms, 256 k-points, bands at 60 k-points): 25 s on 4 vCPUs (AMD EPYC).", "r²SCAN single point with band energies, 4 runs (13 atoms, 256 k-points): from 11 s (bands at 132 k-points) to 20 s (bands at 320 k-points) on 16 vCPUs (AMD EPYC), summing to 61 s.", "BoltzTraP2, band interpolation and Boltzmann transport, 3 runs (13 atoms, 4 bands): from 4 s (60 irreducible k-points) to 5 s (300 irreducible k-points) on 4 vCPUs (AMD EPYC), summing to 13 s.", "Together these used 19 vCPU-minutes."]}}